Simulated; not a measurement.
{"formula": "BN", "space_group": "Fmm2", "property": "core-level binding energy in X-ray photoemission", "of": {"line": "B 1s"}, "method": {"name": "HSE06 without the valence electrons' spin–orbit coupling, with a core electron taken out of one atom in a supercell of 64 atoms, and the valence electrons relaxed (ΔSCF)", "program": "dft", "known_error": "In our tests without moments, this calculation in HSE06 missed 25 measured lines of B to Ti by 0.45 eV on average, mostly on the low side."}, "notes": ["The hole leaves the supercell charged. The DFT code adds 0.67 eV for its periodic images, with the electrons' permittivity of 2.6 to 4.5 that it gives in r²SCAN.", "Counted from the valence band's top, an energy tells as much of that top as of the atom's charge, and a spectrum that is counted from the Fermi level would lie higher.", "The energies are the calculation's own, with no measured line to set their scale. In the supercell, the DFT code's search for a lower state of the electrons was off. Satellites, vibrations and surfaces are left out.", "The remaining notes are on the crystal's structure and ground state.", "The gap in r²SCAN+rVV10 is typically 20 to 30% too narrow, by our tests."], "values": {"binding_energy_from_the_valence_band_top_eV": 187.92, "counted_from": "the valence band's top"}, "structure": {"cell": {"a": 2.502, "b": 6.587, "c": 4.327}, "sites": [["B", "4a", 0, 0, 0], ["N", "4a", 0, 0, 0.3335]], "relaxed_in": "r²SCAN+rVV10", "starting_structure": "a calculated one from the Materials Project"}, "ground_state": {"method": "r²SCAN+rVV10", "program": "dft", "energy_above_hull_meV_per_atom": 0, "magnetic_order": "none"}, "notes_on_the_results": {"notes": ["The same calculation in plain r²SCAN gives 188.77 eV. Part of that difference is the core's own, and alike in all of the element's crystals."]}, "run_times": {"this_property": ["HSE06 single point (2 atoms, 256 k-points): 5 s on 16 vCPUs (AMD EPYC).", "r²SCAN DFPT permittivity and Born charges with their ground state (2 atoms, 480 k-points, further k-points of its own for the field's response): 4 s on 4 vCPUs (AMD EPYC).", "pydefect, image-charge correction: 1 s on 4 vCPUs (AMD EPYC).", "HSE06 ΔSCF core-level binding energy from a ground state and a spin-polarised core-hole run (64 atoms, 2×2×2 k-mesh): 5.8 min on 16 vCPUs (AMD EPYC).", "r²SCAN+rVV10 single point (2 atoms, 256 k-points): 2 s on 4 vCPUs (AMD EPYC).", "r²SCAN single point (2 atoms, 256 k-points): 3 s on 4 vCPUs (AMD EPYC).", "r²SCAN ΔSCF core-level binding energy from a ground state and a spin-polarised core-hole run (64 atoms, 2×2×2 k-mesh): 22 s on 16 vCPUs (AMD EPYC).", "Together these used 1.7 vCPU-hours."]}}